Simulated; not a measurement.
{"formula": "Mg3NiO4", "space_group": "Pm-3m", "property": "surface energy and band edges", "of": {"face": "(3 1 0)", "terminations": ["Mg2O2, with MgNiO2 at 0.66 Å beneath it as cut", "MgNiO2, with Mg2O2 at 0.66 Å beneath it as cut"]}, "method": {"name": "r²SCAN+U (U = 2.4 eV on Ni) on a slab, with HSE06 for the band edges that are marked so", "program": "dft", "known_error": "Magnets with a gap are untested, and on ten faces of other crystals ionisation energies were on average 0.8 eV too low in r²SCAN and 0.4 eV off in HSE06, and up to 1.7 and 1.1 too low. No slab in those tests had a U."}, "notes": ["The slab was started in the crystal's magnetic order, and no other was tried at the face.", "The band edges are the crystal's own, and leave out the face's states in the gap, which either side may hold.", "The moments are sizes, for each element's outermost atoms, however deep those lie. Each is within a sphere whose radius is about 0.4 of its atom's shortest bond, so a change in that bond at the face changes the value by that alone.", "The cut breaks 21.5 Mg–O (2.10 Å) and 7.2 Ni–O (2.10 Å) bonds per nm², for the two new faces together.", "The slab's two sides differ, so its energy and stress are their means, and any pair of numbers is in the order of the terminations.", "With a U, the d or f electrons at a face may have several states, and no other was sought.", "The slab is bare and stoichiometric. A learned potential (PET-OMat) chose its cut and starting positions, from which r²SCAN+U relaxed it, with its middle held. A reconstruction may have been missed.", "The remaining notes are on the crystal's structure and ground state.", "In our tests on oxides of divalent Mn or Ni, the gap in r²SCAN with a U was mostly too narrow, by up to 1.8 eV.", "r²SCAN+U can choose the wrong magnetic order, or give one to a crystal that really has none."], "caution": "Some of these results are doubtful; see the notes after them.", "structure": {"cell": {"a": 4.201}, "sites": [["Mg", "3c", 0, 0.5, 0.5], ["Ni", "1a", 0, 0, 0], ["O", "1b", 0.5, 0.5, 0.5], ["O", "3d", 0.5, 0, 0]], "relaxed_in": "r²SCAN+U (U = 2.4 eV on Ni)", "starting_structure": "a calculated one from the Materials Project", "slab": {"atoms": 192, "thickness_A": 15.9, "surface_cell": {"a": 8.4, "b": 13.28, "gamma": 90.0}}}, "values": {"mean_surface_energy_J_per_m2": 1.62, "ionisation_energy_eV": [5.25, 5.54], "electron_affinity_eV": [1.35, 1.64], "ionisation_energy_hse06_eV": [5.81, 6.06], "electron_affinity_hse06_eV": [0.73, 0.99], "filled_surface_states_above_valence_top_eV": 0.58, "empty_surface_states_below_conduction_bottom_eV": 0.79, "mean_tensile_surface_stress_averaged_over_directions_N_per_m": 1.9, "outer_atoms_move_out_from_slab_middle_A": [{"O": 0.03, "Mg": -0.06}, {"O": 0.0, "Ni": -0.06, "Mg": -0.07}], "moment_within_spheres_of_topmost_atoms_μB": [{"Ni": 1.61}, {"Ni": 1.59}], "their_moment_within_spheres_in_the_crystal_μB": [{"Ni": 1.65}, {"Ni": 1.65}]}, "ground_state": {"method": "r²SCAN+U", "program": "dft", "energy_above_hull_meV_per_atom": 0, "magnetic_order": "antiferromagnetic"}, "notes_on_the_results": {"notes": ["The crystal itself has a stress across the face that comes to 0.6 N/m, so the surface stress may be off by about as much.", "Another cut of this face gives 1.67 J/m², as the mean of its two sides."]}, "run_times": {"this_property": ["The learned potential PET-OMat, first guess at the structure, which DFT may not use (16 atoms): 7 s on 4 vCPUs (Intel Xeon).", "The learned potential PET-OMat, screening and relaxations of candidate slabs, 4 runs: from 9 s (at most 96 atoms) to 57 s (at most 200 atoms, 2 faces) on 16 vCPUs, summing to 2.5 min.", "r²SCAN+U single point, 11 runs (spin-polarised): from 21 s (16 atoms, 114 k-points) to 5.3 min (192 atoms, 6 k-points, cell with vacuum) on 16 vCPUs (AMD EPYC), summing to 27 min.", "r²SCAN+U single point, 3 runs (spin-polarised): from 14 s (16 atoms, 96 k-points) to 65 s (48 atoms, 16 k-points, cell with vacuum) on 4 vCPUs (Intel Xeon), summing to 2.0 min.", "r²SCAN+U relaxation in a fixed cell, 6 runs (spin-polarised, cell with vacuum): from 11 s (48 atoms, 9 k-points, 4 steps) to 4.9 min (192 atoms, 4 k-points, 4 steps) on 16 vCPUs (AMD EPYC), summing to 13 min.", "r²SCAN+U single point with band energies, 3 runs (spin-polarised, cell with vacuum): from 54 s (80 atoms, 16 k-points, bands at 17 k-points) to 13 min (192 atoms, 6 k-points, bands at 14 k-points) on 16 vCPUs (AMD EPYC), summing to 27 min.", "r²SCAN+U single point with band energies (16 atoms, 4×4×4 k-mesh, bands at 1 k-point, spin-polarised): 8 s on 4 vCPUs (Intel Xeon).", "HSE06 single point with band energies (16 atoms, 4×4×4 k-mesh, bands at 1 k-point, spin-polarised): 23 s on 16 vCPUs (AMD EPYC).", "HSE06 single point (48 atoms, 9 k-points, spin-polarised, cell with vacuum): 24 min on 16 vCPUs (AMD EPYC).", "HSE06 single point, 2 runs (128 atoms, 2 k-points, spin-polarised, cell with vacuum): 2.8 to 3.6 h each on 32 vCPUs (Intel Xeon).", "Together these used 229 vCPU-hours.", "These runs were for 3 cuts of its faces together."]}}